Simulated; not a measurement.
{"step": "Ru(CH3CH(CH2)CH3)Cl(CO)3* → Ru(CH3C(CH2)CH3)Cl(CO)3* + H*", "abbreviations": {"CH3CH(CH2)CH3": "isobutyl, C4H9"}, "face": "RuAl(100)", "about": "Part of a network of reactions for the thermal atomic layer deposition of RuAl on itself. The slab was cut from the crystal at rev-vdW-DF2's lattice (a = 2.993 Å), and is 8.8 Å thick, with its lowest 57% of atoms held and Al outermost. In rev-vdW-DF2 it had the lowest surface energy of 8 endings of 5 low-index faces that aren't polar, each in its smallest cell, at chemical potentials midway between those of the film's equilibria with its two neighbouring solids. In rev-vdW-DF2's tests of this slab with Cl, CO and an adatom, a finer k-mesh than the energies' moved an energy of adsorption by up to 0.02 eV (0.9%), a wider cell (where the site was the same) by 0.02 eV (0.9%), and more held layers by 0.02 eV (1.2%), where the percentages are of those energies' mean size.", "method": "Plane-wave PAW DFT in our DFT code. rev-vdW-DF2 made the structures and vibrations, from starts that learned potentials proposed, and r²SCAN+rVV10, optB88-vdW and RPBE are single points on those structures. optB88-vdW is close kin to rev-vdW-DF2, so their agreement shows little, and RPBE has no dispersion, so it binds large fragments too weakly. A star marks what is adsorbed. Each fragment is alone in its cell on a clean face, where a film that grows is crowded and rough. Energies are electronic, with no zero-point energy unless they say so. The slab is Al72Ru54, with its lowest 72 atoms held, in a cell of 1.61 nm² by 27.5 Å, with a dipole correction. Its k-mesh is 2×2 shifted for structures and 3×3 for energies, which are extrapolated from a Gaussian smearing of 0.2 eV. Each energy had a search for lower electronic states. rev-vdW-DF2's also tested for a magnet, and the other methods have spin only where it found one. Wavenumbers are with the slab held still, so by the reduced mass the stretch of a bond to one of its atoms is too low, by up to about half where that atom is much the lighter. Reactants and products are each at their lowest found, and apart, from runs that aren't among those timed here. Atoms count as bonded within 1.22 times the sum of their covalent radii plus 0.1 Å, and hollows of different stacking aren't told apart.", "search": "The learned potential PET-MAD began 18 scans and 40 guesses with the bonds half made, and refined the lowest, which it also tried at 24 other places. Another learned potential climbed from 32 copies of the lowest tops. DFT tried 3 of the lowest paths, and a lower one may exist. Moves between sites and conformers are taken to be faster than the step. One calculator jumped between all these structures, which is the likely cause of any warning on its trajectory's energy.", "known_errors": ["Against 15 barriers of small molecules on Ru, Rh, Ir and NiAl, derived from measurements (three are those of functionals that match molecular beams, one of them RPBE), the mean absolute error was 0.41 eV (46% of the mean size) in rev-vdW-DF2, 0.50 (55%) in r²SCAN+rVV10, 0.35 (39%) in optB88-vdW and 0.16 (18%) in RPBE. On average rev-vdW-DF2 put the 7 from the gas 0.56 eV (77%) too low, the 5 splittings on the surface 0.29 eV (31%) too low and the 3 recombinations 0.28 eV (22%) too high. In rev-vdW-DF2, 29 differences between them of over 0.2 eV (0.87 on average) were 58% off, and 86% had the right sign. So rev-vdW-DF2 missed our pass mark (0.2 eV and 25%, with differences under 50% off and 85% right in sign). RPBE met it. Trends between faces are barely tested. No measured case had a halogen, a precursor or a large ligand, or was on Mo or a silicide.", "In all 26 whole reactions that were checked against tabulated enthalpies (of metal halides, carbonyls and RuO₄), all four methods put the way from the gaseous precursor to the film too far uphill, by a mean 1.6 to 1.9 eV a molecule (47% to 57% of the mean size). Their spread doesn't show this error, and how it's shared among the steps is unknown.", "A random 162 steps were searched again on PET-MAD alone, about three times as hard and from another seed. In rev-vdW-DF2 its top was over 0.1 eV lower (about 14% of a typical barrier) in 24, and that much higher in 11. Only 10 of the lower ones were converged saddles that lead to the products, and those were at most 0.5 eV lower.", "As a test of the program alone, VASP made r²SCAN+rVV10 single points on the same structures for 1099 steps of smaller fragments without spin. Its barriers differed from our DFT code's by a mean 0.004 eV (0.6% of their mean size), and by at most 0.03."], "outcome": "In DFT a rough band between a minimum of the reactants and one of the products showed no saddle above both, so the top is the highest minimum on it.", "top_above_the_reactants_eV": {"rev-vdW-DF2": 1.22, "r²SCAN+rVV10": 1.32, "optB88-vdW": 1.26, "RPBE": 1.39, "range": "0.17 eV, 13% of their mean size (0.10 eV without RPBE)"}, "reaction_energy_eV": {"rev-vdW-DF2": 0.31, "r²SCAN+rVV10": 0.55, "optB88-vdW": 0.22, "RPBE": 0.4, "range": "0.33 eV, 89% of their mean size (0.33 eV without RPBE)", "signs": "agree"}, "rates": {"about": "By transition-state theory, at kT/h over the highest in free energy of the top and the two sides, with no tunnelling, diffusion or count of equivalent paths. Where two fragments meet, a constant is per site, and is to be multiplied by both coverages. The adsorbate's atoms vibrate harmonically on a rigid slab, with imaginary modes and those under 50 cm⁻¹ raised to that, which understates the entropy of what is loosely bound.", "°C": [200, 300, 400], "forward": {"rev-vdW-DF2_zero_point_change_to_the_top_eV": -0.08, "rev-vdW-DF2_prefactor_over_the_top_at_300_°C_per_s": "4.0e+12", "log10_rate_constant_per_s": {"rev-vdW-DF2": [0.4, 2.6, 4.2], "r²SCAN+rVV10": [-0.6, 1.8, 3.4], "optB88-vdW": [0.0, 2.3, 3.9], "RPBE": [-1.4, 1.1, 2.9], "range": [1.8, 1.5, 1.3], "range_without_RPBE": [1.0, 0.8, 0.8]}}, "backward": {"rev-vdW-DF2_zero_point_change_to_the_top_eV": 0.04, "rev-vdW-DF2_prefactor_over_the_top_at_300_°C_per_s": "3.3e+13", "log10_rate_constant_per_s": {"rev-vdW-DF2": [3.3, 5.2, 6.5], "r²SCAN+rVV10": [5.0, 6.5, 7.6], "optB88-vdW": [2.0, 4.1, 5.6], "RPBE": [2.5, 4.5, 5.9], "range": [3.0, 2.4, 2.0], "range_without_RPBE": [3.0, 2.4, 2.0]}}}, "in_rev-vdW-DF2": {"apart": {"Ru(CH3CH(CH2)CH3)Cl(CO)3*": "Ru to 1 Al; O to 1 Al (×2); Cl to 1 Al", "Ru(CH3C(CH2)CH3)Cl(CO)3*": "Ru to 1 Al; C to 1 Al (×2); O to 1 Al (×2); Cl to 1 Al", "H*": "H to 1 Al"}, "along_the_path": {"before": {"eV_against_the_top_on_the_structures_mesh": 0.0, "parting_C5–H6_Å": 1.32, "bonded": "Ru to 1 Al; C to 2 Al; O to 1 Al; Cl to 1 Al"}, "top": {"eV_against_the_top_on_the_structures_mesh": 0.0, "parting_C5–H6_Å": 1.32, "bonded": "Ru to 1 Al; C to 2 Al; O to 1 Al; Cl to 1 Al"}, "after": {"eV_against_the_top_on_the_structures_mesh": -0.77, "parting_C5–H6_Å": 2.74, "bonded": "H to 1 Al; C to 1 Al; O to 1 Al; Cl to 1 Al"}}, "at_the_top": {"bonds_to_the_slab_Å": {"Ru1–Al(s)": [3.01], "C19–Al(s)": [2.03, 2.52], "O20–Al(s)": [1.89], "Cl21–Al(s)": [2.37]}, "own_bonds_Å": {"Ru1–C2": 2.19, "Ru1–C5": 2.45, "C2–C5": 1.46, "Ru1–H6": 1.85, "C5–H6": 1.32, "C5–C7": 1.52, "C5–C11": 1.53, "Ru1–C15": 1.89, "C15–O16": 1.15, "Ru1–C17": 1.84, "C17–O18": 1.17, "Ru1–C19": 2.17, "C19–O20": 1.3, "Ru1–Cl21": 2.54}, "bader_charge_e": -1.99, "bader_charges_e": {"Ru1": 0.66, "C2": -0.14, "C5": -0.01, "C7": 0.02, "C11": 0.03, "C15": 0.98, "O16": -1.11, "C17": 0.89, "O18": -1.15, "C19": -0.02, "O20": -1.31, "Cl21": -0.74}, "work_function_eV": {"clean": 3.39, "with_it": 3.67}, "largest_move_of_a_slab_atom_Å": 0.18, "wavenumbers_cm-1": "18 42 46 66 68 77 90 93 112 114 120 137 188 202 210 216 232 258 277 331 349 384 400 432 457 458 473 514 521 543 572 643 713 761 848 888 941 960 973 1004 1052 1116 1195 1223 1289 1333 1359 1411 1423 1430 1438 1447 1574 1918 2009 2872 2926 2969 2987 3023 3028 3030 3102", "structure_Å": "Ru1 0.00 0.00 3.06; C2 -0.98 -1.13 4.67; H3 -0.27 -1.32 5.48; H4 -1.89 -0.62 4.99; C5 -1.10 -2.12 3.62; H6 -0.69 -1.61 2.47; C7 -2.52 -2.50 3.24; H8 -2.99 -3.02 4.09; H9 -3.13 -1.62 2.99; H10 -2.54 -3.21 2.39; C11 -0.18 -3.34 3.74; H12 0.82 -3.06 4.11; H13 -0.06 -3.84 2.77; H14 -0.62 -4.06 4.44; C15 0.48 1.31 4.33; O16 0.83 2.06 5.14; C17 1.69 -0.73 3.10; O18 2.78 -1.15 3.17; C19 0.74 1.52 1.69; O20 0.19 2.68 1.89; Cl21 -2.29 0.95 2.50; Al(s) -0.11 -0.85 0.18; Al(s) -0.09 3.30 0.12; Al(s) 1.97 1.23 0.11; Al(s) -2.24 1.19 0.15"}}, "notes": ["Whatever has over nine atoms other than H is in a wider cell than the rest. Each energy is taken against its own cell's clean slab.", "Another path has a saddle in rev-vdW-DF2, at +0.24 eV from this top."], "run_times": ["a search for a fragment's poses with the learned potential PET-MAD (147 atoms): 1,966 s on 16 vCPUs (Intel Xeon).", "a search for a step's saddles with the learned potential PET-MAD (147 atoms): 2,513 s on 16 vCPUs (Intel Xeon).", "rev-vdW-DF2 search for a saddle and its ends in our DFT code, with the learned potential PET-MAD choosing the steps, 2 runs (147 atoms): 1,348 to 3,137 s each on 16 vCPUs (AMD EPYC).", "rev-vdW-DF2 relaxation of a slab in our DFT code (126 atoms): 84 s on 16 vCPUs (AMD EPYC).", "rev-vdW-DF2 single point on a slab in our DFT code, with a search for lower electronic states, 3 runs (126 to 147 atoms): 52 to 442 s each on 16 vCPUs (AMD EPYC, Intel Xeon).", "r²SCAN+rVV10 single point on a slab in our DFT code, with a search for lower electronic states, 2 runs (126 to 147 atoms): 254 to 325 s each on 16 vCPUs (AMD EPYC).", "optB88-vdW single point on a slab in our DFT code, with a search for lower electronic states, 2 runs (126 to 147 atoms): 91 to 201 s each on 16 vCPUs (AMD EPYC, Intel Xeon).", "RPBE single point on a slab in our DFT code, with a search for lower electronic states, 2 runs (126 to 147 atoms): 63 to 156 s each on 16 vCPUs (AMD EPYC, Intel Xeon).", "searches for saddles and their ends with a learned potential, and not DFT (147 atoms): 43 s on one shared H100.", "rev-vdW-DF2 force constants of an adsorbate by finite differences in our DFT code, 4 runs (147 atoms): 809 to 2,615 s each on 16 vCPUs (AMD EPYC, Intel Xeon)."]}